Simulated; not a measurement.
{"series": "Core levels of the products of the adsorption of XeF2 on monoclinic HfO₂(-111)", "what_changes": "how the surface is ended", "about": "These values are gathered from the members' own records, and the series may have further members that aren't given here. A pair of members is compared in the methods that have both. The methods disagree on it if two put it in opposite orders, each by more than any stated margin, and it's otherwise too close to tell if one is within that margin. Signs are counted likewise. A percentage is null where the mean size is within the margin. Agreement between methods doesn't show that they're right.", "quantities": [{"quantity": "Xe 3d5/2 binding energy from the clean face's vacuum level, in eV", "methods_and_checks": ["Plane-wave PAW DFT in VASP 6.6.1, as the difference of total energies with and without a core hole, corrected on a surface for the hole's periodic images. Each functional takes the same structure, which r²SCAN+rVV10 in our DFT code relaxed, mostly from a learned potential's proposal. Each element's binding energies are tied to one measured line, so the functionals' agreement on their size shows little, and it's their changes between members that test them. The runs have a frozen core, and on our test molecules r²SCAN's 2p shifts of Al, Si, P and S were on average 6 to 7% larger than all-electron PySCF's, by up to 0.6 eV, and some metals' were off by as large a share or more. A small shift whose initial- and final-state parts nearly cancel can be off by a larger one. A member with unlike atoms of an element gives the sort that its note names. Unless the quantity names an element, that atom can be of another element from one member to the next, as the one that binds comes first. Outside metals each face has its own zero, its vacuum level, so a change of binding energy between faces includes that of their potentials, and spectra wouldn't show it as it stands. Members can differ in their site and coverage, and their own records have the known errors."], "members": [{"member": "bare monoclinic HfO₂(-111)", "note": "3d5/2 of Xe, bonded to Hf of the surface; its sort is unchecked against measurements", "r²SCAN": 675.82, "HSE06": 675.79, "PBEsol": 675.76}, {"member": "hydroxylated monoclinic HfO₂(-111), with 2.3 terminal OH and 2.3 bridging OH per nm²", "note": "3d5/2 of Xe, bonded to Hf of the surface; its sort is unchecked against measurements", "r²SCAN": 675.69, "HSE06": 675.66, "PBEsol": 675.62}, {"member": "hydroxylated monoclinic HfO₂(-111), with 2.3 terminal OH, 2.3 bridging OH and 2.3 H₂O per nm²", "note": "3d5/2 of Xe (which has no bond to the surface); its sort is unchecked against measurements", "r²SCAN": 675.59, "HSE06": 675.57, "PBEsol": 675.52}], "agreement": {"margin": 0.1, "all methods": {"on_each_member's_sign": {"agree": 3, "disagree": 0}, "on_each_pair's_order": {"agree": 2, "disagree": 0, "too_close_to_tell": 1}}, "HSE06 against r²SCAN": {"on_each_member's_sign": {"agree": 3, "disagree": 0}, "on_each_pair's_order": {"agree": 2, "disagree": 0, "too_close_to_tell": 1}, "mean_difference": -0.0267, "mean_absolute_difference_as_percent_of_the_mean_size": 0.0, "mean_absolute_difference_in_changes_between_members_as_percent_of_their_mean_size": 4.3}, "PBEsol against r²SCAN": {"on_each_member's_sign": {"agree": 3, "disagree": 0}, "on_each_pair's_order": {"agree": 2, "disagree": 0, "too_close_to_tell": 1}, "mean_difference": -0.0667, "mean_absolute_difference_as_percent_of_the_mean_size": 0.0, "mean_absolute_difference_in_changes_between_members_as_percent_of_their_mean_size": 4.3}}}, {"quantity": "shift from free XeF2's Xe bonded to 2 F, in eV", "methods_and_checks": ["Plane-wave PAW DFT in VASP 6.6.1, as the difference of total energies with and without a core hole, corrected on a surface for the hole's periodic images. Each functional takes the same structure, which r²SCAN+rVV10 in our DFT code relaxed, mostly from a learned potential's proposal. Each element's binding energies are tied to one measured line, so the functionals' agreement on their size shows little, and it's their changes between members that test them. The runs have a frozen core, and on our test molecules r²SCAN's 2p shifts of Al, Si, P and S were on average 6 to 7% larger than all-electron PySCF's, by up to 0.6 eV, and some metals' were off by as large a share or more. A small shift whose initial- and final-state parts nearly cancel can be off by a larger one. A member with unlike atoms of an element gives the sort that its note names. Unless the quantity names an element, that atom can be of another element from one member to the next, as the one that binds comes first. Outside metals each face has its own zero, its vacuum level, so a change of binding energy between faces includes that of their potentials, and spectra wouldn't show it as it stands. Members can differ in their site and coverage, and their own records have the known errors."], "members": [{"member": "bare monoclinic HfO₂(-111)", "note": "3d5/2 of Xe, bonded to Hf of the surface; counted from free XeF2's Xe bonded to 2 F; its sort is unchecked against measurements", "r²SCAN": -3.8, "HSE06": -4.04, "PBEsol": -3.72}, {"member": "hydroxylated monoclinic HfO₂(-111), with 2.3 terminal OH and 2.3 bridging OH per nm²", "note": "3d5/2 of Xe, bonded to Hf of the surface; counted from free XeF2's Xe bonded to 2 F; its sort is unchecked against measurements", "r²SCAN": -3.93, "HSE06": -4.17, "PBEsol": -3.86}, {"member": "hydroxylated monoclinic HfO₂(-111), with 2.3 terminal OH, 2.3 bridging OH and 2.3 H₂O per nm²", "note": "3d5/2 of Xe (which has no bond to the surface); counted from free XeF2's Xe bonded to 2 F; its sort is unchecked against measurements", "r²SCAN": -4.03, "HSE06": -4.26, "PBEsol": -3.96}], "agreement": {"margin": 0.1, "all methods": {"on_each_member's_sign": {"agree": 3, "disagree": 0}, "on_each_pair's_order": {"agree": 2, "disagree": 0, "too_close_to_tell": 1}}, "HSE06 against r²SCAN": {"on_each_member's_sign": {"agree": 3, "disagree": 0}, "on_each_pair's_order": {"agree": 2, "disagree": 0, "too_close_to_tell": 1}, "mean_difference": -0.237, "mean_absolute_difference_as_percent_of_the_mean_size": 6.0, "mean_absolute_difference_in_changes_between_members_as_percent_of_their_mean_size": 4.3}, "PBEsol against r²SCAN": {"on_each_member's_sign": {"agree": 3, "disagree": 0}, "on_each_pair's_order": {"agree": 2, "disagree": 0, "too_close_to_tell": 1}, "mean_difference": 0.0733, "mean_absolute_difference_as_percent_of_the_mean_size": 1.9, "mean_absolute_difference_in_changes_between_members_as_percent_of_their_mean_size": 4.3}}}, {"quantity": "F 1s binding energy from the clean face's vacuum level, in eV", "methods_and_checks": ["Plane-wave PAW DFT in VASP 6.6.1, as the difference of total energies with and without a core hole, corrected on a surface for the hole's periodic images. Each functional takes the same structure, which r²SCAN+rVV10 in our DFT code relaxed, mostly from a learned potential's proposal. Each element's binding energies are tied to one measured line, so the functionals' agreement on their size shows little, and it's their changes between members that test them. The runs have a frozen core, and on our test molecules r²SCAN's 2p shifts of Al, Si, P and S were on average 6 to 7% larger than all-electron PySCF's, by up to 0.6 eV, and some metals' were off by as large a share or more. A small shift whose initial- and final-state parts nearly cancel can be off by a larger one. A member with unlike atoms of an element gives the sort that its note names. Unless the quantity names an element, that atom can be of another element from one member to the next, as the one that binds comes first. Outside metals each face has its own zero, its vacuum level, so a change of binding energy between faces includes that of their potentials, and spectra wouldn't show it as it stands. Members can differ in their site and coverage, and their own records have the known errors."], "members": [{"member": "bare monoclinic HfO₂(-111)", "note": "1s of F, bonded to 2 Hf of the surface; its sort is unchecked against measurements", "r²SCAN": 690.26, "HSE06": 690.18, "PBEsol": 690.24}, {"member": "hydroxylated monoclinic HfO₂(-111), with 2.3 terminal OH and 2.3 bridging OH per nm²", "note": "1s of F, bonded to Hf of the surface; the mean of 1 at 688.70 and 1 at 689.72 in r²SCAN; its sort is unchecked against measurements", "r²SCAN": 689.21, "HSE06": 689.13, "PBEsol": 689.26}, {"member": "hydroxylated monoclinic HfO₂(-111), with 2.3 terminal OH, 2.3 bridging OH and 2.3 H₂O per nm²", "note": "1s of F, bonded to 2 Hf of the surface; its sort is unchecked against measurements", "r²SCAN": 689.58, "HSE06": 689.52, "PBEsol": 689.56}], "agreement": {"margin": 0.1, "all methods": {"on_each_member's_sign": {"agree": 3, "disagree": 0}, "on_each_pair's_order": {"agree": 3, "disagree": 0}}, "HSE06 against r²SCAN": {"on_each_member's_sign": {"agree": 3, "disagree": 0}, "on_each_pair's_order": {"agree": 3, "disagree": 0}, "mean_difference": -0.0733, "mean_absolute_difference_as_percent_of_the_mean_size": 0.0, "mean_absolute_difference_in_changes_between_members_as_percent_of_their_mean_size": 1.9}, "PBEsol against r²SCAN": {"on_each_member's_sign": {"agree": 3, "disagree": 0}, "on_each_pair's_order": {"agree": 3, "disagree": 0}, "mean_difference": 0.00333, "mean_absolute_difference_as_percent_of_the_mean_size": 0.0, "mean_absolute_difference_in_changes_between_members_as_percent_of_their_mean_size": 6.7}}}, {"quantity": "shift from free XeF2's F bonded to Xe, in eV", "methods_and_checks": ["Plane-wave PAW DFT in VASP 6.6.1, as the difference of total energies with and without a core hole, corrected on a surface for the hole's periodic images. Each functional takes the same structure, which r²SCAN+rVV10 in our DFT code relaxed, mostly from a learned potential's proposal. Each element's binding energies are tied to one measured line, so the functionals' agreement on their size shows little, and it's their changes between members that test them. The runs have a frozen core, and on our test molecules r²SCAN's 2p shifts of Al, Si, P and S were on average 6 to 7% larger than all-electron PySCF's, by up to 0.6 eV, and some metals' were off by as large a share or more. A small shift whose initial- and final-state parts nearly cancel can be off by a larger one. A member with unlike atoms of an element gives the sort that its note names. Unless the quantity names an element, that atom can be of another element from one member to the next, as the one that binds comes first. Outside metals each face has its own zero, its vacuum level, so a change of binding energy between faces includes that of their potentials, and spectra wouldn't show it as it stands. Members can differ in their site and coverage, and their own records have the known errors."], "members": [{"member": "bare monoclinic HfO₂(-111)", "note": "1s of F, bonded to 2 Hf of the surface; counted from free XeF2's F bonded to Xe; its sort is unchecked against measurements", "r²SCAN": -1.09, "HSE06": -1.04, "PBEsol": -1.23}, {"member": "hydroxylated monoclinic HfO₂(-111), with 2.3 terminal OH and 2.3 bridging OH per nm²", "note": "1s of F, bonded to Hf of the surface; the mean of 1 at -2.65 and 1 at -1.62 in r²SCAN; counted from free XeF2's F bonded to Xe; its sort is unchecked against measurements", "r²SCAN": -2.13, "HSE06": -2.09, "PBEsol": -2.21}, {"member": "hydroxylated monoclinic HfO₂(-111), with 2.3 terminal OH, 2.3 bridging OH and 2.3 H₂O per nm²", "note": "1s of F, bonded to 2 Hf of the surface; counted from free XeF2's F bonded to Xe; its sort is unchecked against measurements", "r²SCAN": -1.76, "HSE06": -1.7, "PBEsol": -1.91}], "agreement": {"margin": 0.1, "all methods": {"on_each_member's_sign": {"agree": 3, "disagree": 0}, "on_each_pair's_order": {"agree": 3, "disagree": 0}}, "HSE06 against r²SCAN": {"on_each_member's_sign": {"agree": 3, "disagree": 0}, "on_each_pair's_order": {"agree": 3, "disagree": 0}, "mean_difference": 0.05, "mean_absolute_difference_as_percent_of_the_mean_size": 3.0, "mean_absolute_difference_in_changes_between_members_as_percent_of_their_mean_size": 1.9}, "PBEsol against r²SCAN": {"on_each_member's_sign": {"agree": 3, "disagree": 0}, "on_each_pair's_order": {"agree": 3, "disagree": 0}, "mean_difference": -0.123, "mean_absolute_difference_as_percent_of_the_mean_size": 7.4, "mean_absolute_difference_in_changes_between_members_as_percent_of_their_mean_size": 6.7}}}, {"quantity": "shift from the substrate's own line, of a surface atom that the species has changed, in eV", "methods_and_checks": ["Plane-wave PAW DFT in VASP 6.6.1, as the difference of total energies with and without a core hole, corrected on a surface for the hole's periodic images. Each functional takes the same structure, which r²SCAN+rVV10 in our DFT code relaxed, mostly from a learned potential's proposal. Each element's binding energies are tied to one measured line, so the functionals' agreement on their size shows little, and it's their changes between members that test them. The runs have a frozen core, and on our test molecules r²SCAN's 2p shifts of Al, Si, P and S were on average 6 to 7% larger than all-electron PySCF's, by up to 0.6 eV, and some metals' were off by as large a share or more. A small shift whose initial- and final-state parts nearly cancel can be off by a larger one. A member with unlike atoms of an element gives the sort that its note names. Unless the quantity names an element, that atom can be of another element from one member to the next, as the one that binds comes first. Outside metals each face has its own zero, its vacuum level, so a change of binding energy between faces includes that of their potentials, and spectra wouldn't show it as it stands. Members can differ in their site and coverage, and their own records have the known errors."], "members": [{"member": "bare monoclinic HfO₂(-111)", "note": "4f7/2 of surface Hf bonded to 5 O, and to 2 F of the species; its sort is unchecked against measurements", "r²SCAN": 0.04, "HSE06": 0.08, "PBEsol": 0.04}, {"member": "hydroxylated monoclinic HfO₂(-111), with 2.3 terminal OH and 2.3 bridging OH per nm²", "note": "4f7/2 of surface Hf bonded to 6 O, and to F of the species; its sort is unchecked against measurements", "r²SCAN": 0.03, "HSE06": 0.03, "PBEsol": 0.03}, {"member": "hydroxylated monoclinic HfO₂(-111), with 2.3 terminal OH, 2.3 bridging OH and 2.3 H₂O per nm²", "note": "4f7/2 of surface Hf bonded to 6 O, and to F of the species; its sort is unchecked against measurements", "r²SCAN": 0.18, "HSE06": 0.19, "PBEsol": 0.18}], "agreement": {"margin": 0.1, "all methods": {"on_each_member's_sign": {"agree": 1, "disagree": 0, "too_close_to_tell": 2}, "on_each_pair's_order": {"agree": 2, "disagree": 0, "too_close_to_tell": 1}}, "HSE06 against r²SCAN": {"on_each_member's_sign": {"agree": 1, "disagree": 0, "too_close_to_tell": 2}, "on_each_pair's_order": {"agree": 2, "disagree": 0, "too_close_to_tell": 1}, "mean_difference": 0.0167, "mean_absolute_difference_as_percent_of_the_mean_size": null, "mean_absolute_difference_in_changes_between_members_as_percent_of_their_mean_size": null}, "PBEsol against r²SCAN": {"on_each_member's_sign": {"agree": 1, "disagree": 0, "too_close_to_tell": 2}, "on_each_pair's_order": {"agree": 2, "disagree": 0, "too_close_to_tell": 1}, "mean_difference": 0.0, "mean_absolute_difference_as_percent_of_the_mean_size": null, "mean_absolute_difference_in_changes_between_members_as_percent_of_their_mean_size": null}}}]}